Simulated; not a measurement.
{"formula": "CsGd(CO3)2", "space_group": "P-1", "property": "band gap", "method": {"name": "HSE06, without phonons or spin–orbit coupling", "program": "dft"}, "notes": ["The least direct gap is taken within one spin.", "HSE06 with spin–orbit coupling isn't set up here for magnets.", "Coordinates of k are in the reciprocal axes of the conventional cell.", "The remaining notes are on the crystal's structure and ground state.", "r²SCAN can choose the wrong magnetic order, or give one to a crystal that really has none."], "caution": "The crystal's structure or ground state is in some doubt; see the notes after the results.", "values": {"band_gap_eV": 6.68, "gap_type": "between opposite spins", "valence_top_at": "zone-boundary point k = (0, 0, 0.5)", "conduction_bottom_at": "Γ", "least_direct_gap_eV": 6.74, "least_direct_gap_at": "Γ", "band_gap_with_spin_orbit_eV": null}, "structure": {"cell": {"a": 8.457, "b": 8.775, "c": 8.808, "alpha": 98.64, "beta": 96.65, "gamma": 115.4}, "sites": [["Cs", "2i", 0.2402, 0.1888, 0.0271], ["Cs", "2i", 0.2433, 0.0301, 0.5408], ["Gd", "2i", 0.2415, 0.714, 0.0425], ["Gd", "2i", 0.2607, 0.5213, 0.5482], ["C", "2i", 0.0038, 0.7231, 0.7129], ["C", "2i", 0.0269, 0.2956, 0.7886], ["C", "2i", 0.4141, 0.5997, 0.2664], ["C", "2i", 0.4554, 0.8578, 0.7596], ["O", "2i", 0.0473, 0.6269, 0.6171], ["O", "2i", 0.065, 0.4279, 0.9009], ["O", "2i", 0.0937, 0.7989, 0.8525], ["O", "2i", 0.1056, 0.8467, 0.2059], ["O", "2i", 0.1177, 0.3056, 0.6823], ["O", "2i", 0.1352, 0.261, 0.3396], ["O", "2i", 0.2746, 0.6181, 0.2934], ["O", "2i", 0.3902, 0.7251, 0.824], ["O", "2i", 0.4448, 0.8239, 0.6109], ["O", "2i", 0.4628, 0.6252, 0.137], ["O", "2i", 0.4737, 0.9878, 0.1599], ["O", "2i", 0.495, 0.5575, 0.3726]], "relaxed_in": "r²SCAN", "starting_structure": "a calculated one from the Materials Project"}, "ground_state": {"method": "r²SCAN", "program": "dft", "energy_above_hull_meV_per_atom": 0, "band_gap_eV": 4.5, "magnetic_order": "ferrimagnetic", "kind_of_order_is_decided_in_this_method": false}, "notes_on_the_results": {"notes": ["The valence top is in the spin of the negative moments, and the conduction bottom in the other.", "The remaining notes are on the crystal's structure and ground state.", "The magnetic order is undecided, since the lowest states are too close to rank with confidence. Its opposed Gd moments are equal, as in an antiferromagnet, and it counts as ferrimagnetic only because no symmetry relates their sites."], "on_the_method": {"known_error": "In our tests on 19 crystals other than halides to which it gave over 6 eV, HSE06 missed the measured gap, mostly an edge of absorption, by 0.65 eV on average, and was usually too narrow."}}, "run_times": {"this_property": ["HSE06 single point with band energies (40 atoms, 18 k-points, bands at 7 k-points, spin-polarised): 67 s on 32 vCPUs (AMD EPYC)."]}}